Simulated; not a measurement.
{"formula": "SrBe2MnF8", "space_group": "C2/m", "property": "relaxed structure and formation energy", "method": {"name": "r²SCAN+U (U = 1.7 eV on Mn)", "program": "dft", "known_error": "On oxides and halides with a U in our tests, it missed measured formation enthalpies by 0.03 eV per atom and volumes by 1% on average. Its competing phases and elements may have used any of our builds. Put on one zero, their energies agreed within 0.13 meV per atom in nine of ten, but about one magnetic run in fifty ended in another state."}, "notes": ["A learned potential took the relaxation's first steps, and DFT finished it. No distortion of lower symmetry was looked for, except any that an order of spins or orbitals brings, so the crystal may be unstable against one.", "The hull is built from a list of measured and predicted phases of these elements, in the same method. Most of those were relaxed by a learned potential and then loosely by DFT, which in a few left the potential's cell as it was.", "The energies of the metals with a U, and of O₂, F₂ and Cl₂, each have a shift that is fitted to measured formation enthalpies.", "In our tests on fluorides of Cr and Co, the method favoured the metal's higher valence by about 0.2 eV per metal atom, which bears on the energy above the hull.", "A label such as F1 counts that element's sites, in the structure's order.", "The formation energy is relative to fcc Sr (ferromagnetic in r²SCAN, unlike the real metal; the moments lower that metal by about 8 meV per Sr atom), hcp Be, Mn's fitted energy and F₂'s fitted energy.", "Our list of phases has no other structure of this formula, so none was compared.", "In our tests on five chlorides and bromides, the gap in r²SCAN with a U was up to 1.5 eV too narrow. We have tested no fluoride, whose gap may be several eV too narrow.", "r²SCAN+U can choose the wrong magnetic order, or give one to a crystal that really has none."], "caution": "Some of these results are doubtful; see the notes after them.", "structure": {"cell": {"a": 7.869, "b": 5.317, "c": 7.508, "beta": 93.35}, "sites": [["Sr", "2a", 0, 0, 0], ["Be", "4i", 0.3779, 0, 0.7302], ["Mn", "2c", 0, 0, 0.5], ["F", "4i", 0.2558, 0, 0.5658], ["F", "4i", 0.3, 0, 0.9153], ["F", "8j", 0.0114, 0.2566, 0.276]], "relaxed_in": "r²SCAN+U (U = 1.7 eV on Mn)", "before_relaxation": {"source": "a calculated one from the Alexandria database", "space_group": "C2/m", "cell": {"a": 8.114, "b": 5.408, "c": 7.553, "beta": 92.55}, "sites": [["Sr", "2a", 0, 0, 0], ["Be", "4i", 0.37, 0, 0.7313], ["Mn", "2c", 0, 0, 0.5], ["F", "4i", 0.2488, 0, 0.5699], ["F", "4i", 0.2925, 0, 0.9168], ["F", "8j", 0.0211, 0.2577, 0.2763]]}}, "values": {"formation_energy_eV_per_atom": -3.552, "energy_above_hull_meV_per_atom": 38, "band_gap_eV": 4.76, "gap_is_direct": false, "least_direct_gap_eV": 4.86, "density_g_per_cm3": 3.31, "volume_Å3_per_atom": 13.07, "magnetic_order": "ferromagnetic", "kind_of_order_is_decided_in_this_method": false, "net_moment_μB_per_formula_unit": 5.0, "dimensions_of_bonding": 3, "is_polar": false, "nearest_neighbours_Å": {"Be–F": 1.52, "Mn–F": 2.04, "Sr–F": 2.48}, "neighbours": {"Sr": "10 F (6 at 2.48 and 4 at 3.14 Å)", "Be": "4 F (1 at 1.52, 1 at 1.55 and 2 at 1.56 Å) [BeF₄ tetrahedron, angles 106 to 118°]", "Mn": "6 F (2 at 2.04 and 4 at 2.17 Å) [MnF₆ octahedron, angles 78 to 102°]", "F1": "1 Be at 1.52 Å and 1 Mn at 2.04 Å", "F2": "1 Be at 1.55 Å and 3 Sr (1 at 2.48 and 2 at 3.14 Å)", "F3": "1 Be at 1.56 Å, 1 Mn at 2.17 Å and 1 Sr at 2.48 Å"}, "shortest_distances_of_other_pairs_Å": {"Be–Mn": 3.34, "Sr–Be": 3.44, "Sr–Mn": 3.75}, "lowest_mixture_of_other_formulas": [{"formula": "BeMnF4", "space_group": "I4_1/amd", "share_of_atoms": 0.5, "formation_energy_eV_per_atom": -3.239, "structure_is_from": "our own calculations"}, {"formula": "SrBeF4", "space_group": "P2_1/c", "share_of_atoms": 0.5, "formation_energy_eV_per_atom": -3.941, "structure_is_by_analogy": true}], "energy_above_that_mixture_meV_per_atom": 38}, "notes_on_the_results": {"notes": ["Another state ties with parallel spins, which are shown by convention.", "The lowest orders that were compared lie within 1 meV per magnetic atom of each other, so in this method the crystal would order only below about 10 K, if at all, unless other pairs of spins couple more strongly.", "Through its 10 F, Sr shares edges with 6 Sr, 4 Be and 2 Mn, and corners with 2 Be. Through its 4 F, Be shares edges with 2 Sr, and corners with 1 Sr and 3 Mn. Through its 6 F, Mn shares edges with 2 Sr, and corners with 6 Be.", "The magnetic order is undecided, since the lowest states are too close to rank with confidence.", "The gap depends on the order: in r²SCAN+U and on the same k-points, another state, with opposed spins and no net moment, has a gap that is 0.15 eV wider.", "Occupations of the d shells' natural orbitals, out of 1 for each spin, with U = 1.7 eV on Mn: Mn, majority 1.00 × 4, 0.99 and minority 0.07, 0.06, 0.02 × 3.", "The band gap is indirect, from the zone-boundary point k = (0.5, 0.5, −0.5) to Γ. Both edges of the gap belong to the majority spin. The least direct gap within one spin lies at Γ. Here k is in the reciprocal axes of the conventional cell."]}, "run_times": {"relaxation_and_ground_state": ["The learned potential PET-OMat, first guess at the structure, which DFT may not use (12 atoms): 8 s on 4 vCPUs (AMD EPYC).", "r²SCAN+U single point, 9 runs (spin-polarised): from 9 s (12 atoms, 48 k-points, light settings) to 18 s (12 atoms, 63 k-points) on 4 vCPUs (Intel Xeon), summing to 1.8 min.", "r²SCAN+U single point, 4 runs (spin-polarised): from 13 s (24 atoms, 24 k-points, light settings) to 37 s (24 atoms, 128 k-points) on 16 vCPUs (Intel Xeon), summing to 77 s.", "r²SCAN+U relaxation (12 atoms, 63 k-points, spin-polarised, 7 steps): 18 s on 16 vCPUs (Intel Xeon).", "r²SCAN+U single point with band energies, 2 runs (12 atoms, 256 k-points, spin-polarised): 15 s (bands at 35 k-points) and 21 s (bands at 125 k-points) on 16 vCPUs (Intel Xeon).", "Together these used 43 vCPU-minutes."]}}